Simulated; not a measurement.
{"formula": "Ca2FeNi3As4", "space_group": "P-4m2", "property": "magnetic ground state among collinear orders", "method": {"name": "r²SCAN", "program": "dft", "known_error": "On metals of V to Ni other than oxides and halides in our tests, it told rightly whether a magnet has a net moment or is an antiferromagnet in 82 of 96, made strong magnets' net moments 14% too large on average, and gave moments to 13 of 22 that have no magnetic order. Its competing phases and elements may have used any of our builds. Put on one zero, their energies agreed within 0.13 meV per atom in nine of ten, but about one magnetic run in fifty ended in another state."}, "notes": ["The moments are spins alone, and a site's is that within a sphere whose radius is about 0.4 of its atom's shortest bond.", "r²SCAN puts the magnetic metals Cr, Fe and Co too low in energy beside many of their compounds, so one that has been made can seem unstable, most of all where that element is among its competing phases.", "Plain r²SCAN's moments in the antiferromagnetic metals that we tested were about right where the measured ones are large, but 1 to 2 μB too high where those are about 2 μB or less. Plain r²SCAN also gives moments, small or large, to many metals that have no magnetic order."], "caution": "Some of these results are doubtful; see the notes after them.", "values": {"magnetic_order": "antiferromagnetic", "kind_of_order_is_decided_in_this_method": true, "net_moment_μB_per_formula_unit": 0.0, "site_moments_μB": {"Fe": [2.88, -2.88]}, "list_of_orders": [{"order": "the ground state's order (spins opposed in all of the Fe–Fe pairs at 4.12 Å and all at 9.72 Å)", "energy_meV_per_magnetic_atom": -108}, {"order": "spins opposed in all of the Fe–Fe pairs at 4.12 Å and none at 9.72 Å", "energy_meV_per_magnetic_atom": -103}, {"order": "spins opposed in half of the Fe–Fe pairs at 4.12 Å and none at 9.72 Å", "energy_meV_per_magnetic_atom": 0.0}, {"order": "parallel spins", "energy_meV_per_magnetic_atom": 0}]}, "structure": {"cell": {"a": 4.113, "c": 9.74}, "sites": [["Ca", "2g", 0, 0.5, 0.2554], ["Fe", "1a", 0, 0, 0], ["Ni", "1b", 0.5, 0.5, 0], ["Ni", "2g", 0, 0.5, 0.6199], ["As", "1c", 0.5, 0.5, 0.5], ["As", "1d", 0, 0, 0.5], ["As", "2g", 0, 0.5, 0.8643]], "relaxed_in": "r²SCAN", "starting_structure": "a calculated one from the Alexandria database"}, "ground_state": {"method": "r²SCAN", "program": "dft", "energy_above_hull_meV_per_atom": 11}, "notes_on_the_results": {"notes": ["By their coarse meshes of k-points, the list's energies can be several meV off.", "Spins are opposed in all of the Fe–Fe pairs at 4.11 Å and in none at 5.82 Å. The spins form alternating (111) layers, 2.8 Å apart.", "This is the lowest state found from seven collinear starts. The list's distances and energies, per Fe, are from rougher runs with fewer k-points, on the structure relaxed from parallel spins. With the two compared states relaxed and with the full k-points, this state lies 111 meV per Fe below parallel spins. The list leaves out further states, from +4.2 up."]}}